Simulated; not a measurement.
{"formula": "C6H7N3O3", "space_group": "P2_12_12_1", "property": "point defect", "of": {"defect": "Cl on O's site", "site": ["O", "4a", 0.1265, 0.4304, 0.8097]}, "method": {"name": "r²SCAN+rVV10 supercell at one k-point, searched from several starting structures in PBEsol, corrected for its size, and set against HSE06's band edges", "program": "VASP 6.6.1, with our DFT code for the band edges and the permittivity, and pydefect 0.10.1 for the correction"}, "notes": ["Charges from +1 to −1 were calculated, in a supercell of 152 atoms whose images lie 9.0 Å apart. There, at one mean-value k-point, away from Γ, VASP relaxed 14 defect structures with PBEsol, and then, with r²SCAN+rVV10, the best at each charge that the defect held. A relaxation stops, often at its first step in the second functional, once it is predicted to gain under 4 meV more in the first or 8 meV in the second, and that gain is counted. One that runs out of steps may have up to 50 meV left. The size correction (after Kumagai and Oba) uses a static permittivity taken as 2.8 to 3.1 by axis. In our DFT code's perturbation theory with r²SCAN a polar vibration is too near zero in frequency to fix the permittivity, and that vibration is taken as real and very soft. Of three sites it is on the one that is lowest at a charge of +1, by 0.01 and 0.34 eV in PBEsol. Its other charges were started only there, and on another site its levels may differ.", "Only the nearest neighbours are listed, so longer bonds may be left out.", "The remaining notes are on the crystal's structure and ground state.", "In a crystal of molecules, the gap in r²SCAN+rVV10 was typically 35 to 45% narrower than by G₀W₀ in our tests."], "caution": "Some of these results are doubtful; see the notes after them.", "values": {"stable_charges": null, "transition_levels": null, "formation_energy_with_fermi_level_at_valence_band_top_eV": null, "formation_energy_with_fermi_level_in_mid_gap_eV": null}, "structure": {"cell": {"a": 5.675, "b": 7.044, "c": 17.011}, "sites": [["C", "4a", 0.0541, 0.0091, 0.1188], ["C", "4a", 0.0587, 0.1445, 0.1883], ["C", "4a", 0.0552, 0.8134, 0.4147], ["C", "4a", 0.14, 0.228, 0.808], ["C", "4a", 0.1767, 0.6575, 0.27], ["C", "4a", 0.1949, 0.1344, 0.8857], ["H", "4a", -0.0033, 0.9101, 0.461], ["H", "4a", 0.008, 0.1571, 0.7724], ["H", "4a", 0.0538, 0.3836, 0.3714], ["H", "4a", 0.0653, 0.1743, 0.9301], ["H", "4a", 0.2024, 0.1196, 0.2293], ["H", "4a", 0.1777, 0.6366, 0.2069], ["H", "4a", 0.2326, 0.9691, 0.1015], ["O", "4a", 0.0514, 0.6227, 0.4423], ["O", "4a", 0.1055, 0.3219, 0.148], ["O", "4a", 0.1265, 0.4304, 0.8097], ["N", "4a", -0.0277, 0.2234, 0.5324], ["N", "4a", 0.1011, 0.8298, 0.9241], ["N", "4a", 0.1868, 0.9266, 0.8715]], "relaxed_in": "r²SCAN+rVV10", "starting_structure": "a measured one from the Crystallography Open Database"}, "ground_state": {"method": "r²SCAN+rVV10", "program": "our DFT code", "energy_above_hull_meV_per_atom": 459, "magnetic_order": "none"}, "notes_on_the_results": {"notes": ["The band edges are HSE06's, by our DFT code, 5.2 eV apart. Aligned by the mean electrostatic potential, HSE06's valence-band top lies 0.64 eV below r²SCAN+rVV10's, and its conduction-band bottom 0.54 eV above r²SCAN+rVV10's, whose gap is 4.04 eV with the supercell's settings. Unless it is said below, a deep level stays put while those edges move, so its depth changes by that edge's shift.", "The defect's levels aren't settled, since at a charge of −1 the whole cell rearranged. Started from the same rearrangement, the perfect supercell gains nothing that matters in PBEsol, so the rearrangement is the defect's own, and reaches too far for this cell.", "The study goes on without counting those runs of the defect, so none of the numbers below is settled. That leaves no calculated state at a charge of −1, though one there may be stable. It may lie far lower, so any formation energy below may be far too high, and any charge beyond those that were calculated is a guess. As the Fermi level rises through the gap, the defect's charge goes from +1 to 0. (+1/0) lies 0.68 eV above the valence-band top and 4.53 eV below the conduction-band bottom. A missing state could only deepen the donor level.", "At a charge of +1, it has 2 C at 1.87 to 1.90 Å, where O had 2 C at 1.44 Å, and lies 0.3 Å off the site, and 2 H atoms have moved 0.7 Å away from the defect's site. At a charge of 0, with one unpaired electron and 62% of the atoms' spin on one C, it has 1 C at 1.86 Å, where O had 2 C at 1.44 Å (of which 1 C is now 2.68 Å away), and lies 1.0 Å off the site, and 3 H atoms have moved 0.8 to 1.0 Å off their sites.", "Formation energy, not settled: 1.30 eV with the Fermi level in mid-gap (0.62 eV at the valence-band top and 1.30 eV at the conduction-band bottom), with chemical potentials, counted from the elements at 0 K, of −1.86 eV for Cl and −2.23 eV for O, in equilibrium with elemental C, solid C₃H₃O₃N₃ from the Materials Project, solid NH₄CH₂O₂N from the Materials Project, solid NH₄Cl from the Materials Project and solid NH₄HCO₃ from the Materials Project. By these energies the crystal can't form from H₂, N₂ and O₂ at 1000 K and 1 bar (−0.71 eV for H, −1.03 eV for N and −1.10 eV for O), so, of the growths that its competing phases allow, the one that needs the least of those gases is taken, whether or not it is the best. These energies put the crystal 458 meV per atom above its competing phases of other formulas, so it is taken as level with them, which narrows the chemical potentials' range or fixes them.", "At a charge of +1 the defect can capture an electron from the conduction-band bottom, which frees 4.53 eV. Its luminescence isn't settled, since its levels aren't, so these numbers are only for information. The atoms then move, by 8.2 amu^½ Å in mass-weighted distance, and give 2.53 eV to phonons, so the emission peaks at 2.00 eV. Of that relaxation, 0.07 eV is the correction for the cell's size, mostly for the ions' polarisation beyond it. The motion and its forces are only those within the cell. By the forces that set off that motion, the phonons' mean energy is 61 meV, and so the Huang–Rhys factor is 41. That makes the band 0.93 eV wide at half its height in the cold, and 1.02 eV at 300 K. The two states' parabolas cross 0.40 eV up, which is the classical barrier to capture without light. Any error in HSE06's gap passes into these energies.", "At a charge of −1 at least one starting structure didn't settle, or rearranged the whole cell, and is left out.", "These further numbers aren't settled. A state at a charge of −1 isn't counted, since the whole cell rearranged. If it is counted, then by r²SCAN+rVV10's own states, at +1, 0 and −1, (0/−1) lies 2.51 eV above the valence-band top. The formation energy in mid-gap is then 1.20 eV, under the conditions of growth that favour the defect most.", "The remaining notes are on the crystal's structure and ground state.", "The crystal's relaxation moved far from the starting structure.", "Its volume ends 8% smaller than in the measured structure from which it began. The calculation leaves out thermal and zero-point expansion."], "on_the_method": {"known_error": "Twenty donors' levels were 0.15 eV from measured ones on average, but the seven deeper than 0.1 eV were 0.4 off and the worst 1.4; formation energies were 0.5 eV off for Schottky and Frenkel pairs, nearly all in halides, and a like calculation of neutral oxygen vacancies was 0.8 eV off."}}, "run_times": {"this_property": ["Our DFT code, r²SCAN single point (76 atoms, 12 k-points): 41 s on 4 vCPUs (Intel Xeon).", "Our DFT code, r²SCAN single point (76 atoms, 64 k-points): 64 s on 16 vCPUs (Intel Xeon).", "Our DFT code, r²SCAN single point with band energies, 4 runs (76 atoms): from 15 s (12 k-points, bands at 6 k-points) to 32 s (12 k-points, bands at 17 k-points) on 16 vCPUs (Intel Xeon), summing to 92 s.", "Our DFT code, HSE06 single point with band energies (76 atoms, 8 k-points, bands at 1 k-point): 2.8 min on 16 vCPUs (Intel Xeon).", "Our DFT code, r²SCAN DFPT Γ-point phonons, permittivity and Born charges with their ground state (76 atoms, 12 k-points, further k-points of its own for the field's response): 4.0 min on 16 vCPUs (Intel Xeon).", "pydefect, finite-size charge corrections, 17 runs: 2 to 5 s each on 4 vCPUs, summing to 49 s.", "Its runs, timed or not, include those on the perfect crystal, and any on an element, but not those behind its hull of competing phases."]}}